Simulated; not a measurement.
{"formula": "Ba2AgAu2", "space_group": "Immm", "property": "Bader charges", "method": {"name": "r²SCAN, with Bader's analysis of the density", "program": "our DFT code", "known_error": "In our tests on over 100 crystals, our DFT code's and VASP's mean charges of an element differed by 0.01 e in the median, and by about 0.3 e at most, in perchlorates, where our DFT code's match a calculation with all the electrons."}, "notes": ["A Bader charge is not an oxidation state: in a salt it's usually smaller, and in an alloy it also counts how the atoms share the space.", "Our own script averages the atoms' charges, and gives any maximum of the density on a bond between two like atoms of a non-metal or metalloid to those atoms.", "Electrons between the atoms, as in an electride, count as an atom's unless the density has a maximum there.", "The values leave out spin–orbit coupling."], "structure": {"cell": {"a": 4.583, "b": 6.978, "c": 9.339}, "sites": [["Ba", "4i", 0, 0, 0.2921], ["Ag", "2b", 0, 0.5, 0.5], ["Au", "4g", 0, 0.2765, 0]], "relaxed_in": "r²SCAN", "starting_structure": "a calculated one from the Open Quantum Materials Database"}, "values": {"mean_charges_e": {"Ba": 1.24, "Ag": -0.43, "Au": -1.02}, "mean_basin_volumes_Å3": {"Ba": 28.2, "Ag": 28.7, "Au": 32.1}}, "ground_state": {"method": "r²SCAN", "program": "our DFT code", "energy_above_hull_meV_per_atom": 53, "magnetic_order": "none"}, "notes_on_the_results": {"notes": ["The remaining notes are on the crystal's structure and ground state.", "Another structure of this formula, one from Alexandria in space group C2/m, lies 39 meV per atom below the crystal."]}, "run_times": {"this_property": ["Our DFT code, r²SCAN single point with Bader charges (5 atoms, 576 k-points): 20 s on 4 vCPUs (AMD EPYC)."]}}